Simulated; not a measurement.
{"formula": "ScMn3C2", "space_group": "Amm2", "property": "optical response and colour of a metal", "method": {"name": "r²SCAN", "program": "dft", "known_error": "In our tests on 21 metals, its reflectance near 633 nm missed the measured one by 4 percentage points in the median, but by 19 to 28 in copper, TiN and AuAl₂, and in an earlier test by 38 in VN."}, "notes": ["The spectrum is that of independent particles, without local fields or spin–orbit coupling. The free electrons' damping isn't calculated, but taken as 0.1 eV. The transitions between bands are smeared by 0.1 eV, and their lifetimes, which would smooth peaks and dips, are left out.", "A reflectance is a flat surface's at normal incidence, and the colour is that of its mirror reflection in daylight. They and ε are means over polarisations. The film is free-standing and has that mean ε, and the sunlight is AM1.5G. The sphere is far smaller than the wavelength, and a value for a range is a mean over photon energy.", "These are the figures of the magnetic order that is given, and can change much with that order. The plasma energy and colour can be far off if the moments are false.", "The lowest plasmon is taken as the first energy at which ε₁ rises through zero with an ε₂ under 2, or under 5 if that zero is sharp. The strongest peak of energy loss can lie far higher. Over 8 eV ε₁ often grazes zero, so the plasmon can be many eV wide, and another zero could have counted. Its energy hasn't been tested against measurement.", "The remaining notes are on the crystal's structure and ground state.", "r²SCAN can give a metal moments that are too large, or that the real one lacks, and can choose the wrong order."], "values": {"unscreened_plasma_energy_of_free_electrons_eV": 2.94, "least_unscreened_plasma_energy_over_polarisations_eV": 2.36, "polarisation_of_plasmon_and_onset": "along a", "lowest_plasmon_eV": 15.59, "interband_onset_eV": null, "reflectance_percent": {"450 nm": 46, "550 nm": 48, "633 nm": 49, "650 nm": 49}, "permittivity_at_633_nm": {"ε1": 5.7, "ε2": 19}, "interband_ε2": {"0.5 eV": 30, "0.75 eV": 24, "1 eV": 21, "1.25 eV": 22, "1.5 eV": 22, "2 eV": 19, "3 eV": 13, "5 eV": 8.8}, "colour_CIELAB": {"L*": 75, "a*": 0, "b*": 3, "C*": 3}, "sunlight_absorbed_by_an_opaque_piece_percent": 50, "daylight_through_a_10_nm_film_percent": 25, "width_of_hyperbolic_range_eV": 0.0, "absorption_of_a_small_sphere_in_water_um2_per_um3": {"400 to 700 nm": 14, "700 to 1350 nm": 4.8}, "mean_interband_ε2_from_800_to_2500_nm": 23}, "structure": {"cell": {"a": 2.992, "b": 6.404, "c": 7.335}, "sites": [["Sc", "2a", 0, 0, 0], ["Mn", "2a", 0, 0, 0.4066], ["Mn", "4e", 0.5, 0.1964, 0.7127], ["C", "2a", 0, 0, 0.6821], ["C", "2b", 0.5, 0, 0.2337]], "relaxed_in": "r²SCAN", "starting_structure": "a calculated one from the Alexandria database"}, "ground_state": {"method": "r²SCAN", "program": "dft", "energy_above_hull_meV_per_atom": 92, "magnetic_order": "ferromagnetic"}, "notes_on_the_results": {"notes": ["The free electrons' plasma energy is 2.94 eV (3.3 along a, 3.0 along b and 2.4 along c). The plasmon is given for light polarised along a, where the crystal conducts best. That polarisation's ε₁ first rises through zero at 0.64 eV, but with an ε₂ of 24 that is too damped to count as a plasmon. The lowest zero that is sharp, or has little loss, is the plasmon at 15.59 eV.", "For light polarised along a, the ε₂ of the transitions between bands is already over 1 at 0.3 eV, the lowest energy that is looked at, so no onset is given. A clear window, in which it stays under 1 just above the plasmon, is looked for only where the plasmon lies under 5 eV.", "At 633 nm, depending on the polarisation, it reflects 47% along a, 50% along b and 50% along c, a contrast of 4 points by the unrounded values.", "The absorption of a small sphere of it in water has no strong, clear peak between 0.5 and 5 eV, but rises to 50 μm² per μm³ by 5 eV. The sphere's plasmon needs ε₁ near −3.5 and a small ε₂.", "From 4.73 eV to 5.80 eV, ε₁ is negative for one polarisation and positive for another, and that is the widest of several such stretches. But to count as hyperbolic it has to be larger in size than ε₂ in both, and no such range is 0.05 eV wide. Within that stretch it comes nearest at 5.59 eV, where ε is −0.27 + 8.2i along a, −1.4 + 11i along b and 1.1 + 9.3i along c."]}, "run_times": {"this_property": ["r²SCAN single point with independent-particle optics (6 atoms, 1,440 k-points, 360-point k-mesh for the optics, 80 bands, k·p interpolation between the k-points, spin-polarised): 28 s on 16 vCPUs (AMD EPYC)."]}}